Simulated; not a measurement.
{"formula": "Ba3AgUS6", "space_group": "R-3c", "property": "infrared spectrum", "method": {"name": "r²SCAN+rVV10, from the harmonic vibrations at Γ and the Born charges, with those charges from Berry phases, and with the electronic permittivity in PBEsol+U (U = 4 eV on uranium)", "program": "dft", "known_error": "In our tests of r²SCAN on 200 measured infrared and Raman lines of 41 crystals, half of the frequencies were within 1.6% and nine in ten within 7%, soft ones worst, but no intensity was compared with a measurement; none of those tests was on a magnet."}, "notes": ["By symmetry, the optical modes are 4A1g + 10Eg, seen in Raman spectra alone; 6A2u + 11Eu, seen in infrared spectra alone; and 5A1u + 6A2g, seen in neither.", "Only a few kinds of bond are examined in naming a mode's motion, so it may also stretch others.", "The magnetic order has less symmetry than the atoms, and the modes are averaged over its domains, so any splitting that it causes is left out.", "The lines are at their harmonic, transverse frequencies. Stability away from Γ wasn't calculated. Intensities are areas, averaged over directions and for a mole of the formula as it's written. A relative one has the largest as 100, and is null where symmetry forbids the line. Brackets give the direction of the field that is absorbed. Only the main shares of the kinetic energy are given.", "The values leave out spin–orbit coupling.", "The remaining notes are on the crystal's structure and ground state.", "A partly filled 5f shell has several states in r²SCAN, and a calculation can end in one that is up to 0.1 eV per atom above the lowest, with another gap and another ranking of the magnetic orders.", "The ground state's moments on uranium are the spins alone, without the orbital moments that spin–orbit coupling brings. The real moments on uranium, and their order, may be quite different, or they may vanish.", "r²SCAN puts the filled 5f levels of uranium too high and the empty ones too low, so the real gap may be much wider than r²SCAN's.", "With spin–orbit coupling a gap in r²SCAN+rVV10 is usually too narrow, so it needn't be nearer the real one than the gap without.", "r²SCAN+rVV10 can choose the wrong magnetic order, or give one to a crystal that really has none."], "caution": "Some of these results are doubtful; see the notes after them.", "structure": {"cell": {"a": 12.209, "c": 13.889}, "sites": [["Ag", "6a", 0, 0, 0.25], ["Ba", "18e", 0.374, 0, 0.25], ["U", "6b", 0, 0, 0], ["S", "36f", 0.0263, 0.1848, 0.3895]], "relaxed_in": "r²SCAN+rVV10", "starting_structure": "a calculated one from the Materials Project"}, "values": {"infrared_active_lines": 17, "strongest_line_cm-1": 299, "its_intensity_km_per_mol": 978, "total_intensity_km_per_mol": 4290, "highest_polar_longitudinal_frequency_cm-1": 332, "lines": [{"frequency_cm-1": 17, "symmetry": "Eg", "relative_intensity": null, "raman_active": true, "kinetic_energy": "Ag 99%"}, {"frequency_cm-1": 18, "symmetry": "Eu (⊥ c)", "relative_intensity": 1, "raman_active": false, "kinetic_energy": "Ag 88%"}, {"frequency_cm-1": 65, "symmetry": "A2u (∥ c)", "relative_intensity": 0, "raman_active": false, "kinetic_energy": "Ba 57%, Ag 33%"}, {"frequency_cm-1": 65, "symmetry": "A2g", "relative_intensity": null, "raman_active": false, "kinetic_energy": "Ba 57%, Ag 43%"}, {"frequency_cm-1": 69, "symmetry": "Eu (⊥ c)", "relative_intensity": 0, "raman_active": false, "kinetic_energy": "Ba 84%"}, {"frequency_cm-1": 69, "symmetry": "A1u", "relative_intensity": null, "raman_active": false, "kinetic_energy": "U 45%, Ba 44%"}, {"frequency_cm-1": 72, "symmetry": "Eu (⊥ c)", "relative_intensity": 0, "raman_active": false, "kinetic_energy": "U 45%, Ba 40%"}, {"frequency_cm-1": 73, "symmetry": "Eg", "relative_intensity": null, "raman_active": true, "kinetic_energy": "Ba 85%, S 15%"}, {"frequency_cm-1": 73, "symmetry": "A1g", "relative_intensity": null, "raman_active": true, "kinetic_energy": "Ba 98%"}, {"frequency_cm-1": 73, "symmetry": "A2g", "relative_intensity": null, "raman_active": false, "kinetic_energy": "Ag 51%, Ba 46%"}, {"frequency_cm-1": 77, "symmetry": "A2u (∥ c)", "relative_intensity": 3, "raman_active": false, "kinetic_energy": "Ag 50%, Ba 39%"}, {"frequency_cm-1": 83, "symmetry": "Eg", "relative_intensity": null, "raman_active": true, "kinetic_energy": "Ba 93%"}, {"frequency_cm-1": 102, "symmetry": "Eg", "relative_intensity": null, "raman_active": true, "kinetic_energy": "Ba 84%, S 16%"}, {"frequency_cm-1": 103, "symmetry": "Eu (⊥ c)", "relative_intensity": 13, "raman_active": false, "kinetic_energy": "Ba 49%, U 32%, S 19%"}, {"frequency_cm-1": 110, "symmetry": "Eg", "relative_intensity": null, "raman_active": true, "kinetic_energy": "S 90%", "motion": "turns US₆ groups"}, {"frequency_cm-1": 112, "symmetry": "A2u (∥ c)", "relative_intensity": 10, "raman_active": false, "kinetic_energy": "Ba 52%, U 37%"}, {"frequency_cm-1": 113, "symmetry": "A2g", "relative_intensity": null, "raman_active": false, "kinetic_energy": "Ba 89%"}, {"frequency_cm-1": 114, "symmetry": "A1u", "relative_intensity": null, "raman_active": false, "kinetic_energy": "Ba 53%, U 35%"}, {"frequency_cm-1": 117, "symmetry": "A2g", "relative_intensity": null, "raman_active": false, "kinetic_energy": "S 98%", "motion": "turns US₆ groups"}, {"frequency_cm-1": 124, "symmetry": "Eu (⊥ c)", "relative_intensity": 45, "raman_active": false, "kinetic_energy": "Ba 67%, S 17%, U 16%"}, {"frequency_cm-1": 127, "symmetry": "A1g", "relative_intensity": null, "raman_active": true, "kinetic_energy": "S 98%", "motion": "turns US₆ groups"}, {"frequency_cm-1": 131, "symmetry": "Eg", "relative_intensity": null, "raman_active": true, "kinetic_energy": "S 78%, Ba 22%", "motion": "turns US₆ groups"}, {"frequency_cm-1": 139, "symmetry": "A2u (∥ c)", "relative_intensity": 0, "raman_active": false, "kinetic_energy": "S 96%", "motion": "bends US₆ groups"}, {"frequency_cm-1": 144, "symmetry": "Eu (⊥ c)", "relative_intensity": 0, "raman_active": false, "kinetic_energy": "S 95%", "motion": "bends US₆ groups"}, {"frequency_cm-1": 150, "symmetry": "A1u", "relative_intensity": null, "raman_active": false, "kinetic_energy": "S 95%", "motion": "bends US₆ groups"}, {"frequency_cm-1": 154, "symmetry": "Eu (⊥ c)", "relative_intensity": 42, "raman_active": false, "kinetic_energy": "S 75%, U 20%", "motion": "bends US₆ groups"}, {"frequency_cm-1": 173, "symmetry": "Eu (⊥ c)", "relative_intensity": 16, "raman_active": false, "kinetic_energy": "S 95%", "motion": "bends US₆ groups"}, {"frequency_cm-1": 178, "symmetry": "Eu (⊥ c)", "relative_intensity": 31, "raman_active": false, "kinetic_energy": "S 83%, U 16%", "motion": "bends US₆ groups"}, {"frequency_cm-1": 183, "symmetry": "Eg", "relative_intensity": null, "raman_active": true, "kinetic_energy": "S 98%", "motion": "bends US₆ groups"}, {"frequency_cm-1": 185, "symmetry": "A2u (∥ c)", "relative_intensity": 39, "raman_active": false, "kinetic_energy": "S 83%", "motion": "bends US₆ groups"}, {"frequency_cm-1": 193, "symmetry": "Eg", "relative_intensity": null, "raman_active": true, "kinetic_energy": "S 98%", "motion": "bends US₆ groups"}, {"frequency_cm-1": 193, "symmetry": "A2g", "relative_intensity": null, "raman_active": false, "kinetic_energy": "S 94%", "motion": "bends US₆ groups"}, {"frequency_cm-1": 215, "symmetry": "A1u", "relative_intensity": null, "raman_active": false, "kinetic_energy": "S 93%", "motion": "bends US₆ groups"}, {"frequency_cm-1": 219, "symmetry": "A1g", "relative_intensity": null, "raman_active": true, "kinetic_energy": "S 100%", "motion": "bends US₆ groups"}, {"frequency_cm-1": 278, "symmetry": "A2u (∥ c)", "relative_intensity": 100, "raman_active": false, "kinetic_energy": "S 87%", "motion": "stretches U–S antisymmetrically"}, {"frequency_cm-1": 278, "symmetry": "Eu (⊥ c)", "relative_intensity": 38, "raman_active": false, "kinetic_energy": "S 87%", "motion": "stretches U–S antisymmetrically"}, {"frequency_cm-1": 282, "symmetry": "Eg", "relative_intensity": null, "raman_active": true, "kinetic_energy": "S 100%", "motion": "stretches U–S antisymmetrically"}, {"frequency_cm-1": 299, "symmetry": "Eu (⊥ c)", "relative_intensity": 100, "raman_active": false, "kinetic_energy": "S 87%", "motion": "stretches U–S antisymmetrically"}, {"frequency_cm-1": 299, "symmetry": "Eg", "relative_intensity": null, "raman_active": true, "kinetic_energy": "S 99%", "motion": "stretches U–S antisymmetrically"}, {"frequency_cm-1": 303, "symmetry": "A1u", "relative_intensity": null, "raman_active": false, "kinetic_energy": "S 88%", "motion": "stretches U–S antisymmetrically"}, {"frequency_cm-1": 351, "symmetry": "A2g", "relative_intensity": null, "raman_active": false, "kinetic_energy": "S 100%", "motion": "stretches U–S symmetrically"}, {"frequency_cm-1": 355, "symmetry": "A1g", "relative_intensity": null, "raman_active": true, "kinetic_energy": "S 100%", "motion": "stretches U–S symmetrically"}]}, "ground_state": {"method": "r²SCAN+rVV10", "program": "dft", "energy_above_hull_meV_per_atom": 0, "magnetic_order": "antiferromagnetic"}, "notes_on_the_results": {"notes": ["HSE06 gave no electronic permittivity. One of its runs stopped before its end. So PBEsol stood in for HSE06, with a U of 4 eV on uranium. In our tests PBEsol+U's value was 8 to 34% above HSE06's in seven magnets, and 81% in one with a narrow gap, so it doesn't compare well with another crystal's in HSE06.", "The second strongest line, at 278 cm⁻¹, is 100% as strong as the strongest, so a small error could make them change places.", "The Born charges, as means over directions and each element's atoms, are 1.17 for Ag, 2.74 for Ba, 4.53 for U and −2.32 for S. A line's dipole needn't follow from the mean Born charges, since their principal values run from 0.91 to 1.70 for Ag, from 2.12 to 3.37 for Ba and from −3.71 to −1.61 for S.", "The lowest vibration at Γ, at 17 cm⁻¹, is too near zero to tell whether the crystal would distort.", "The remaining notes are on the crystal's structure and ground state.", "The ground state's band edges weren't searched for again with spin–orbit coupling, so its gap with that may be too wide."]}, "run_times": {"this_property": ["r²SCAN+rVV10 finite-difference Γ-point phonons with their ground state, 2 runs (44 atoms, spin-polarised): 6.2 h (24 k-points) and 7.8 h (72 k-points) on 16 vCPUs.", "r²SCAN+rVV10 single point with Berry-phase polarisation, 34 runs (44 atoms, 60 k-points, spin-polarised): 15 to 53 min each on 16 vCPUs, summing to 19 h.", "HSE06 single point (44 atoms, 12 k-points, spin-polarised): 2.4 h on 16 vCPUs (Intel Xeon).", "HSE06 DFPT permittivity and Born charges with their ground state, unfinished (44 atoms, 12 k-points, spin-polarised): 13 h on 32 vCPUs (Intel Xeon).", "PBEsol+U single point, 3 runs (44 atoms, spin-polarised): from 44 s (12 k-points) to 3.6 min (45 k-points) on 16 vCPUs, summing to 5.2 min.", "PBEsol+U search for the lowest filling of the orbitals (44 atoms, 4 k-points, spin-polarised, light settings): 70 s on 4 vCPUs (AMD EPYC).", "PBEsol+U single point with band energies, 3 runs (44 atoms, 45 k-points, spin-polarised): from 88 s (bands at 29 k-points) to 2.4 min (bands at 63 k-points) on 16 vCPUs, summing to 6.3 min.", "PBEsol+U DFPT permittivity and Born charges with their ground state (44 atoms, 24 k-points, 32-point k-mesh for the field's response in a reduced basis, spin-polarised): 26 min on 32 vCPUs (Intel Xeon).", "Together these used 977 vCPU-hours."]}}